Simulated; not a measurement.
{"formula": "Li4TaN3", "space_group": "Ibca", "property": "electronic permittivity and Born charges", "method": {"name": "HSE06 perturbation theory, with the ions held, on the structure from r²SCAN", "program": "dft", "known_error": "In our tests of HSE06 on 19 crystals without moments, the electronic permittivity was typically 2% from the measured one, and at worst 35% too low."}, "notes": ["The indices and the reflectance, at normal incidence, hold well below the gap and above the vibrations, and the polarisability is by Clausius and Mossotti's relation. A single permittivity is a mean over directions, and the single index and the reflectance follow from the mean electronic permittivity. The principal indices are listed lowest first, and the birefringence is their spread.", "Tensors have x along a and y in the plane of a and b, and a Born tensor is that of the atom at its site's listed position, with a row for each direction of the field. An element's sites are numbered in the structure's order.", "The structure's stability wasn't tested in HSE06.", "The values leave out spin–orbit coupling.", "The remaining notes are on the crystal's structure and ground state.", "The gap in r²SCAN is typically 20 to 30% too narrow, by our tests."], "structure": {"cell": {"a": 4.886, "b": 9.678, "c": 14.094}, "sites": [["Li", "8c", 0.093, 0, 0.25], ["Li", "8e", 0, 0.25, 0.2257], ["Li", "16f", 0.0239, 0.0354, 0.0854], ["Ta", "8e", 0, 0.25, 0.419], ["N", "8d", 0.25, 0.3659, 0], ["N", "16f", 0.1819, 0.1246, 0.8364]], "relaxed_in": "r²SCAN", "starting_structure": "a measured one from the Crystallography Open Database"}, "values": {"electronic_permittivity": 4.65, "refractive_index": 2.16, "principal_refractive_indices": [2.122, 2.134, 2.21], "birefringence": 0.088, "reflectance_below_the_gap": 0.134, "electronic_polarisability_Å3_per_formula_unit": 10.9, "electronic_permittivity_tensor": [[4.5, 0, 0], [0, 4.55, 0], [0, 0, 4.89]], "born_charges_e": [{"site": "Li1", "mean": 1.17, "tensor": [[0.89, 0, 0], [0, 1.26, 0.01], [0, 0.01, 1.37]]}, {"site": "Li2", "mean": 0.96, "tensor": [[0.97, -0.28, 0], [-0.01, 0.54, 0], [0, 0, 1.38]]}, {"site": "Li3", "mean": 0.94, "tensor": [[0.91, -0.07, 0.16], [0.01, 1.27, 0], [-0.01, 0.02, 0.65]]}, {"site": "Ta", "mean": 3.23, "tensor": [[3.28, -0.65, 0], [0.32, 2.88, 0], [0, 0, 3.52]]}, {"site": "N1", "mean": -2.51, "tensor": [[-2.96, 0, -1.46], [0, -2.12, 0], [-1.42, 0, -2.44]]}, {"site": "N2", "mean": -2.37, "tensor": [[-2.0, 0.31, 0.43], [0.61, -2.55, -0.77], [0.63, -0.73, -2.57]]}]}, "ground_state": {"method": "r²SCAN", "program": "dft", "energy_above_hull_meV_per_atom": 0, "magnetic_order": "none"}, "run_times": {"this_property": ["HSE06 single point (32 atoms, 9 k-points): 17 s on 16 vCPUs (Intel Xeon).", "HSE06 DFPT permittivity and Born charges with their ground state (32 atoms, 9 k-points, further k-points of its own for the field's response): 1.8 min on 16 vCPUs (Intel Xeon).", "Together these used 33 vCPU-minutes."]}}